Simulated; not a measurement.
{"series": "Ions by the loss of Cl from SiHFₙCl, in the gas", "what_changes": "the number of F ligands, n", "about": "These values are gathered from the members' own records, and the series may have further members that aren't given here. A pair of members is compared in the methods that have both. The methods disagree on it if two put it in opposite orders, each by more than any stated margin, and it's otherwise too close to tell if one is within that margin. Signs are counted likewise. A percentage is null where the mean size is within the margin. Agreement between methods doesn't show that they're right.", "quantities": [{"quantity": "the threshold at 0 K of dissociative attachment, with the electron on what is lost, in eV", "methods_and_checks": ["A threshold is the least energy that an electron has to bring for the parts at rest, with no barrier or resonance calculated, and a negative one means that the step gives out energy. Single points in PySCF, in a triple-zeta basis with diffuse functions (quadruple zeta for CCSD(T)), on ωB97X-D3(BJ) structures, with a shared spin–orbit shift and, unless the value is vertical, zero-point energy. A member may never have been made. Each ion has the lowest form that any start reached. Other isomers weren't searched for, and may lie lower. Thresholds of attachment aren't checked against measurements."], "members": [{"member": "e⁻ + SiHCl → SiH + Cl⁻", "ωB97M-V": 0.92, "PBE0-D3(BJ)": 0.87, "r²SCAN-D4": 0.84, "B2GP-PLYP-D3(BJ)": 0.84, "CCSD(T)": 0.86}, {"member": "e⁻ + SiHFCl → SiHF + Cl⁻", "ωB97M-V": -0.32, "PBE0-D3(BJ)": 0.05, "r²SCAN-D4": 0.18, "B2GP-PLYP-D3(BJ)": -0.11, "CCSD(T)": -0.2}, {"member": "e⁻ + SiHF2Cl → SiHF2 + Cl⁻", "ωB97M-V": 1.48, "PBE0-D3(BJ)": 1.37, "r²SCAN-D4": 1.34, "B2GP-PLYP-D3(BJ)": 1.42, "CCSD(T)": 1.5}], "agreement": {"margin": 0.05, "all methods": {"on_each_member's_sign": {"agree": 2, "disagree": 1}, "on_each_pair's_order": {"agree": 3, "disagree": 0}}, "PBE0-D3(BJ) against ωB97M-V": {"on_each_member's_sign": {"agree": 2, "disagree": 0, "too_close_to_tell": 1}, "on_each_pair's_order": {"agree": 3, "disagree": 0}, "mean_difference": 0.07, "mean_absolute_difference_as_percent_of_the_mean_size": 19.5, "mean_absolute_difference_in_changes_between_members_as_percent_of_their_mean_size": 26.7}, "r²SCAN-D4 against ωB97M-V": {"on_each_member's_sign": {"agree": 2, "disagree": 1}, "on_each_pair's_order": {"agree": 3, "disagree": 0}, "mean_difference": 0.0933, "mean_absolute_difference_as_percent_of_the_mean_size": 26.5, "mean_absolute_difference_in_changes_between_members_as_percent_of_their_mean_size": 35.6}, "B2GP-PLYP-D3(BJ) against ωB97M-V": {"on_each_member's_sign": {"agree": 3, "disagree": 0}, "on_each_pair's_order": {"agree": 3, "disagree": 0}, "mean_difference": 0.0233, "mean_absolute_difference_as_percent_of_the_mean_size": 12.9, "mean_absolute_difference_in_changes_between_members_as_percent_of_their_mean_size": 16.1}, "CCSD(T) against ωB97M-V": {"on_each_member's_sign": {"agree": 3, "disagree": 0}, "on_each_pair's_order": {"agree": 3, "disagree": 0}, "mean_difference": 0.0267, "mean_absolute_difference_as_percent_of_the_mean_size": 7.4, "mean_absolute_difference_in_changes_between_members_as_percent_of_their_mean_size": 10.0}}}, {"quantity": "the threshold at 0 K of dissociative ionisation, in eV", "methods_and_checks": ["A threshold is the least energy that an electron has to bring for the parts at rest, with no barrier or resonance calculated, and a negative one means that the step gives out energy. Single points in PySCF, in a triple-zeta basis with diffuse functions (quadruple zeta for CCSD(T)), on ωB97X-D3(BJ) structures, with a shared spin–orbit shift and, unless the value is vertical, zero-point energy. A member may never have been made. Each ion has the lowest form that any start reached. Other isomers weren't searched for, and may lie lower. The check that follows covers only the members that are marked as within it. On 16 measured thresholds of dissociative ionisation (of halomethanes, three hydrides and three carbonyls), ωB97M-V is off by a mean of 0.25 eV (2.1%), which passes the limit of 3% that was set beforehand, as do its trends."], "members": [{"member": "e⁻ + SiHCl → SiH⁺ + Cl + 2 e⁻", "ωB97M-V": 12.24, "PBE0-D3(BJ)": 12.46, "r²SCAN-D4": 12.61, "B2GP-PLYP-D3(BJ)": 12.22, "CCSD(T)": 12.3}, {"member": "e⁻ + SiHFCl → SiHF⁺ + Cl + 2 e⁻", "ωB97M-V": 12.71, "PBE0-D3(BJ)": 12.89, "r²SCAN-D4": 12.96, "B2GP-PLYP-D3(BJ)": 12.72, "CCSD(T)": 12.81}, {"member": "e⁻ + SiHF2Cl → SiHF2⁺ + Cl + 2 e⁻", "ωB97M-V": 13.33, "PBE0-D3(BJ)": 13.4, "r²SCAN-D4": 13.45, "B2GP-PLYP-D3(BJ)": 13.28, "CCSD(T)": 13.37}], "agreement": {"margin": 0.05, "all methods": {"on_each_member's_sign": {"agree": 3, "disagree": 0}, "on_each_pair's_order": {"agree": 3, "disagree": 0}}, "PBE0-D3(BJ) against ωB97M-V": {"on_each_member's_sign": {"agree": 3, "disagree": 0}, "on_each_pair's_order": {"agree": 3, "disagree": 0}, "mean_difference": 0.157, "mean_absolute_difference_as_percent_of_the_mean_size": 1.2, "mean_absolute_difference_in_changes_between_members_as_percent_of_their_mean_size": 13.8}, "r²SCAN-D4 against ωB97M-V": {"on_each_member's_sign": {"agree": 3, "disagree": 0}, "on_each_pair's_order": {"agree": 3, "disagree": 0}, "mean_difference": 0.247, "mean_absolute_difference_as_percent_of_the_mean_size": 1.9, "mean_absolute_difference_in_changes_between_members_as_percent_of_their_mean_size": 22.9}, "B2GP-PLYP-D3(BJ) against ωB97M-V": {"on_each_member's_sign": {"agree": 3, "disagree": 0}, "on_each_pair's_order": {"agree": 3, "disagree": 0}, "mean_difference": -0.02, "mean_absolute_difference_as_percent_of_the_mean_size": 0.2, "mean_absolute_difference_in_changes_between_members_as_percent_of_their_mean_size": 5.5}, "CCSD(T) against ωB97M-V": {"on_each_member's_sign": {"agree": 3, "disagree": 0}, "on_each_pair's_order": {"agree": 3, "disagree": 0}, "mean_difference": 0.0667, "mean_absolute_difference_as_percent_of_the_mean_size": 0.5, "mean_absolute_difference_in_changes_between_members_as_percent_of_their_mean_size": 5.5}}}, {"quantity": "the threshold at 0 K of dissociative attachment, with the electron on what remains, in eV", "methods_and_checks": ["A threshold is the least energy that an electron has to bring for the parts at rest, with no barrier or resonance calculated, and a negative one means that the step gives out energy. Single points in PySCF, in a triple-zeta basis with diffuse functions (quadruple zeta for CCSD(T)), on ωB97X-D3(BJ) structures, with a shared spin–orbit shift and, unless the value is vertical, zero-point energy. A member may never have been made. Each ion has the lowest form that any start reached. Other isomers weren't searched for, and may lie lower. Thresholds of attachment aren't checked against measurements."], "members": [{"member": "e⁻ + SiHCl → SiH⁻ + Cl", "ωB97M-V": 3.38, "PBE0-D3(BJ)": 3.04, "r²SCAN-D4": 2.94, "B2GP-PLYP-D3(BJ)": 3.21, "CCSD(T)": 3.13}, {"member": "e⁻ + SiHFCl → SiHF⁻ + Cl", "ωB97M-V": 2.65, "PBE0-D3(BJ)": 2.69, "r²SCAN-D4": 2.78, "B2GP-PLYP-D3(BJ)": 2.72, "CCSD(T)": 2.64}, {"member": "e⁻ + SiHF2Cl → SiHF2⁻ + Cl", "ωB97M-V": 3.25, "PBE0-D3(BJ)": 3.28, "r²SCAN-D4": 3.39, "B2GP-PLYP-D3(BJ)": 3.32, "CCSD(T)": 3.31}], "agreement": {"margin": 0.05, "all methods": {"on_each_member's_sign": {"agree": 3, "disagree": 0}, "on_each_pair's_order": {"agree": 2, "disagree": 1}}, "PBE0-D3(BJ) against ωB97M-V": {"on_each_member's_sign": {"agree": 3, "disagree": 0}, "on_each_pair's_order": {"agree": 2, "disagree": 1}, "mean_difference": -0.09, "mean_absolute_difference_as_percent_of_the_mean_size": 4.4, "mean_absolute_difference_in_changes_between_members_as_percent_of_their_mean_size": 52.1}, "r²SCAN-D4 against ωB97M-V": {"on_each_member's_sign": {"agree": 3, "disagree": 0}, "on_each_pair's_order": {"agree": 2, "disagree": 1}, "mean_difference": -0.0567, "mean_absolute_difference_as_percent_of_the_mean_size": 7.7, "mean_absolute_difference_in_changes_between_members_as_percent_of_their_mean_size": 79.5}, "B2GP-PLYP-D3(BJ) against ωB97M-V": {"on_each_member's_sign": {"agree": 3, "disagree": 0}, "on_each_pair's_order": {"agree": 2, "disagree": 1}, "mean_difference": -0.01, "mean_absolute_difference_as_percent_of_the_mean_size": 3.3, "mean_absolute_difference_in_changes_between_members_as_percent_of_their_mean_size": 32.9}, "CCSD(T) against ωB97M-V": {"on_each_member's_sign": {"agree": 3, "disagree": 0}, "on_each_pair's_order": {"agree": 2, "disagree": 1}, "mean_difference": -0.0667, "mean_absolute_difference_as_percent_of_the_mean_size": 3.4, "mean_absolute_difference_in_changes_between_members_as_percent_of_their_mean_size": 42.5}}}]}